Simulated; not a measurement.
{"formula": "V2AlC", "space_group": "P6_3/mmc", "property": "the elastic constants, and the bulk, shear and Young's moduli", "method": {"name": "small strains, starting from the crystal as relaxed in rVV10", "program": "VASP 6.6.1", "run_in": "rVV10", "as_run": ["VASP strained the relaxed crystal, in rVV10."], "in_general": "The cell is strained slightly along each independent direction, its atoms are relaxed, and the elastic constants are read from the stresses, in the ground state's own method and magnetic order. The moduli are Hill's means for a dense polycrystal at 0 K. They say how a perfect crystal gives at first, and nothing of when it yields or breaks. Our DFT code, VASP or ABINIT gives the forces and stresses, and our own scripts fit the constants to them. Outside our DFT code they also relax the atoms, and they correct VASP's stress for its cutoff."}, "notes": ["VASP strained the relaxed crystal, in rVV10."], "values": {"bulk_modulus_in_GPa": 173, "shear_modulus_in_GPa": 130, "Young's_modulus_in_GPa": 311}, "structure": {"cell": {"a": 2.913, "c": 13.165}, "sites": [["V", "4f", "1/3", "2/3", 0.5861], ["Al", "2c", "1/3", "2/3", 0.25], ["C", "2a", 0, 0, 0]], "relaxed_in": "rVV10", "starting_structure": "a calculated one from the Materials Project"}, "notes_on_the_results": {"notes": ["Elastic constants in GPa (atoms relaxed under strains of about 2%, x along a and y in the plane of a and b): C₁₁ = 327, C₁₂ = 75.7, C₁₃ = 107, C₃₃ = 324, C₄₄ = 149.", "A polycrystal, by Hill's mean: bulk modulus 173 GPa, shear modulus 130 GPa, Young's modulus 311 GPa, Poisson's ratio 0.20."]}, "run_times": {"this_calculation": ["The learned potential PET-OMat, finite-difference Hessian to precondition DFT's relaxation, 4 runs (8 atoms): 8 to 9 s each on 4 vCPUs (AMD EPYC), summing to 33 s.", "VASP, rVV10 relaxation in a fixed cell for the elastic constants, 4 runs (8 atoms, 3,174 k-points): from 6.9 min to 52 min (both of those: 3 steps) on 16 vCPUs, summing to 93 min.", "Together these used 25 vCPU-hours."]}}